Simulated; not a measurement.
{"formula": "MgCdSe2", "space_group": "Cm", "property": "Raman spectrum", "method": {"name": "harmonic modes at Γ, from force constants by displacements in r²SCAN+rVV10, and Born charges and Raman tensors by perturbation theory in r²SCAN, with Placzek's formula for a powder's areas at 532 nm and 300 K, off resonance", "program": "The DFT code, with our own scripts for the modes, their symmetries and their areas", "known_error": "In our tests on 40 insulators, half of 110 measured Raman lines were met within 1.4%, and nine in ten within 7%; the line of largest area was the one that is measured strongest in 8 of 10 crystals (whose spectra we took from memory), and no efficiency was set against a measured one."}, "notes": ["Strongest means of largest area. Widths aren't calculated, and a narrow line may stand taller.", "Only a few kinds of bond are examined in naming a mode's motion, so it may also stretch others.", "Stability away from Γ wasn't calculated.", "The remaining notes are on the crystal's structure and ground state.", "The gap in r²SCAN+rVV10 is typically 20 to 30% too narrow, by our tests."], "caution": "Some of these results are doubtful; see the notes after them.", "structure": {"cell": {"a": 15.682, "b": 4.265, "c": 7.363, "beta": 117.87}, "sites": [["Mg", "2a", 0, 0, 0], ["Mg", "2a", 0.2528, 0, 0.5879], ["Cd", "2a", 0.5027, 0, 0.5003], ["Cd", "2a", 0.7496, 0, 0.081], ["Se", "2a", 0.0674, 0, 0.392], ["Se", "2a", 0.3123, 0, 0.3175], ["Se", "2a", 0.5588, 0, 0.899], ["Se", "2a", 0.814, 0, 0.8071]], "relaxed_in": "r²SCAN+rVV10", "starting_structure": "a calculated one from the Alexandria database"}, "values": {"lines_allowed_by_symmetry": 21, "strongest_line_cm-1": 53, "strongest_line_percent_of_area": 35, "strongest_line_efficiency_1e-9_per_cm_per_sr": 150, "total_efficiency_1e-9_per_cm_per_sr": 440, "lines": [{"frequency_cm-1": 36, "symmetry": "A″", "area_percent_of_strongest": null, "kinetic_energy_and_motion": "Cd 64%, Se 35%"}, {"frequency_cm-1": 38, "symmetry": "A′", "area_percent_of_strongest": null, "kinetic_energy_and_motion": "Cd 54%, Se 42%"}, {"frequency_cm-1": 53, "symmetry": "A′", "area_percent_of_strongest": 100, "kinetic_energy_and_motion": "Se 54%, Cd 31%"}, {"frequency_cm-1": 54, "symmetry": "A′", "area_percent_of_strongest": 47, "kinetic_energy_and_motion": "Se 52%, Cd 35%"}, {"frequency_cm-1": 55, "symmetry": "A″", "area_percent_of_strongest": 17, "kinetic_energy_and_motion": "Se 57%, Cd 27%, Mg 15%"}, {"frequency_cm-1": 63, "symmetry": "A″", "area_percent_of_strongest": 64, "kinetic_energy_and_motion": "Se 74%, Mg 23%"}, {"frequency_cm-1": 144, "symmetry": "A′", "area_percent_of_strongest": 2, "kinetic_energy_and_motion": "Se 50%, Cd 45%"}, {"frequency_cm-1": 153, "symmetry": "A′", "area_percent_of_strongest": 8, "kinetic_energy_and_motion": "Se 52%, Cd 45%; stretches Cd–Se"}, {"frequency_cm-1": 161, "symmetry": "A′", "area_percent_of_strongest": 9, "kinetic_energy_and_motion": "Se 74%, Cd 22%; stretches Cd–Se"}, {"frequency_cm-1": 173, "symmetry": "A″", "area_percent_of_strongest": 2, "kinetic_energy_and_motion": "Se 66%, Cd 34%; stretches Cd–Se"}, {"frequency_cm-1": 173, "symmetry": "A′", "area_percent_of_strongest": 3, "kinetic_energy_and_motion": "Se 66%, Cd 33%; stretches Cd–Se"}, {"frequency_cm-1": 177, "symmetry": "A″", "area_percent_of_strongest": 5, "kinetic_energy_and_motion": "Se 66%, Cd 34%; stretches Cd–Se"}, {"frequency_cm-1": 177, "symmetry": "A′", "area_percent_of_strongest": 12, "kinetic_energy_and_motion": "Se 84%, Cd 16%; stretches Cd–Se"}, {"frequency_cm-1": 181, "symmetry": "A′", "area_percent_of_strongest": 9, "kinetic_energy_and_motion": "Se 81%, Cd 19%; stretches Cd–Se"}, {"frequency_cm-1": 187, "symmetry": "A′", "area_percent_of_strongest": 2, "kinetic_energy_and_motion": "Se 79%, Cd 21%; stretches Cd–Se"}, {"frequency_cm-1": 273, "symmetry": "A″", "area_percent_of_strongest": 2, "kinetic_energy_and_motion": "Mg 76%, Se 24%; stretches Mg–Se"}, {"frequency_cm-1": 273, "symmetry": "A′", "area_percent_of_strongest": 2, "kinetic_energy_and_motion": "Mg 77%, Se 23%; stretches Mg–Se"}, {"frequency_cm-1": 275, "symmetry": "A′", "area_percent_of_strongest": 2, "kinetic_energy_and_motion": "Mg 80%, Se 19%; stretches Mg–Se"}, {"frequency_cm-1": 280, "symmetry": "A″", "area_percent_of_strongest": 1, "kinetic_energy_and_motion": "Mg 76%, Se 24%; stretches Mg–Se"}, {"frequency_cm-1": 286, "symmetry": "A′", "area_percent_of_strongest": "<1", "kinetic_energy_and_motion": "Mg 88%; stretches Mg–Se"}, {"frequency_cm-1": 298, "symmetry": "A′", "area_percent_of_strongest": 1, "kinetic_energy_and_motion": "Mg 92%; stretches Mg–Se"}], "optical_modes_by_where_symmetry_allows_them": {"Raman and infrared": "14A′ + 7A″"}, "mean_electronic_permittivity": 5.14}, "ground_state": {"method": "r²SCAN+rVV10", "program": "dft", "energy_above_hull_meV_per_atom": 12, "magnetic_order": "none"}, "notes_on_the_results": {"notes": ["Its lines under 50 cm⁻¹ aren't counted among the strongest, in the shares or in the efficiencies. They lie close to the laser's own line, and their areas go nearly as the inverse square of an unsure frequency. As calculated, and in percent of the strongest line above 50 cm⁻¹, those areas are 38 at 36 and 19 at 38 cm⁻¹.", "A spectrum might not resolve the strongest and the lines at 54.5 and 54.6 cm⁻¹. As one line, they would have an efficiency of 249 × 10⁻⁹ per cm and steradian, but only vibrations that symmetry makes equal count as one line here.", "In the vibration at 53 cm⁻¹, with the largest move of an atom taken as 0.1 Å, the first-order changes of length include −0.02 to +0.02 Å for Cd–Se (2.64 to 2.65 Å long).", "For the three strongest lines above 50 cm⁻¹, the sites with at least 15% of the kinetic energy are: Se4 (28%) and Cd1 (27%) in the A′ line at 53 cm⁻¹; Se4 (41%) and Se3 (33%) in the A″ line at 63 cm⁻¹; Cd2 (28%), Se1 (19%), Se2 (17%) and Se3 (16%) in the A′ line at 54 cm⁻¹. An element's sites are numbered in the structure's order.", "With a least direct gap of only 2.06 eV in r²SCAN+rVV10, the Raman strengths are rough, and in our test a gap of 1.2 eV gave ZnO the wrong strongest line. They grow fast as a gap narrows, so any error in the gap shows in them, and a laser of 2.33 eV that is near the real gap, or above it, gives other strengths, by resonance.", "Polar modes are given at their transverse frequencies, with only the Raman area that is scattered within about 15 cm⁻¹ of those. Their longitudinal and oblique waves scatter at other frequencies, up to 322 cm⁻¹, and are left out of the lines, the total and the shares."]}, "run_times": {"this_property": ["r²SCAN+rVV10 finite-difference Γ-point phonons with their ground state (8 atoms, 64 k-points): 92 s on 16 vCPUs (AMD EPYC).", "r²SCAN DFPT permittivity and Born charges with their ground state (8 atoms, 64 k-points, 200-point k-mesh for the density and further k-points of its own for the field's response): 61 s on 16 vCPUs (AMD EPYC).", "r²SCAN DFPT Raman tensors and χ⁽²⁾ with their ground state (8 atoms, 108 k-points, 405-point k-mesh for the density and further k-points of its own for the field's response): 4.0 min on 16 vCPUs (AMD EPYC).", "Together these used 1.8 vCPU-hours."]}}